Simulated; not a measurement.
{"formula": "Bi7O5F11", "space_group": "C2", "property": "the band gap in LAK, TASK, mTASK or HLE17, semilocal stand-ins for a hybrid", "method": {"name": "a meta-GGA made for gaps, starting from the crystal as relaxed in r²SCAN", "program": "VASP 6.6.1", "settings": {"functional": "HLE17"}, "run_in": "HLE17", "in_general": "Each meta-GGA is self-consistent on the ground state's structure and magnetic order, without spin–orbit coupling. Against measured gaps, our mean signed errors for s–p semiconductors and for insulators over 4.5 eV were: TASK +0.1 and −0.5 eV, mTASK +0.4 and +0.5, LAK −0.2 and −2.4, HLE17 −0.3 and −1.7, and r²SCAN −0.6 and −2.5. All were low for oxides with empty d shells, and TASK averaged −0.7 in oxides and fluorides. VASP gives the levels, and our own scripts find the band edges. Any check in GPAW calls Libxc through a wrapper of our own for LAK and HLE17, and makes some of its PAW files afresh.", "caveats": ["HLE17's authors scaled its exchange and correlation empirically, partly to match semiconductors' measured band gaps, and this crystal may have been among those used."]}, "structure": {"cell": {"a": 13.547, "b": 5.536, "c": 9.178, "beta": 95.73}, "sites": [["Bi", "2a", 0, 0, 0], ["Bi", "4c", 0.0693, 0.6078, 0.7119], ["Bi", "4c", 0.1251, 0.0232, 0.4206], ["Bi", "4c", 0.193, 0.5953, 0.1392], ["O", "2b", 0, 0.8096, 0.5], ["O", "4c", 0.0573, 0.8233, 0.2257], ["O", "4c", 0.107, 0.7295, 0.9499], ["F", "2b", 0, 0.3037, 0.5], ["F", "4c", 0.0578, 0.3321, 0.2169], ["F", "4c", 0.1418, 0.972, 0.6918], ["F", "4c", 0.179, 0.2434, 0.981], ["F", "4c", 0.1894, 0.6587, 0.4643], ["F", "4c", 0.2439, 0.9671, 0.2419]], "relaxed_in": "r²SCAN", "starting_structure": "a measured one from the Crystallography Open Database"}, "values": {"band_gap_in_HLE17_in_eV": 4.79, "excess_of_the_least_direct_gap_over_the_band_gap_in_HLE17_in_eV": 0}, "notes_on_the_results": {"notes": ["Band gap in HLE17, by VASP, on the structure that r²SCAN gave: 4.79 eV, direct, at the zone-boundary point k = (0, 0, 0.5). Here k is in the reciprocal axes of the conventional cell.", "Band gap in r²SCAN itself, by our DFT code in the ground state: 4.53 eV, indirect, from a point near k = (0, 0.35, 0.5) to the zone-boundary point k = (1, 0, 0)."]}, "run_times": {"this_calculation": ["VASP, HLE17 ground state and band-edge search (23 atoms, 30 k-points): 24 min on 16 vCPUs (AMD EPYC)."]}}